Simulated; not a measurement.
{"material": "amorphous Si₇₇B₁₈H₅ at 2.435 g/cm³", "nominal_atomic_percent": {"B": 18.0, "H": 5.0, "Si": 77.0}, "how_its_cells_were_made": "Learned potentials (NEPs) cooled 6 melts of about 104 atoms (starting temperature 2300 to 2600 K) at 5 to 22 K/ps, at the stated density. Of several coolings of each, the amorphous one of lowest energy was annealed by the learned potential PET-MAD. The amorphous ones were 6 from NEP89. VASP, in r²SCAN+rVV10 without spin, then relaxed each glass's atoms at 0 K. Springs hindered gas molecules from forming while it was hot. The density is an input. So fast a quench leaves far more dangling bonds than a real film has, and the composition may really crystallise or unmix.", "cell": "Number 2 of 6. One cell's values scatter about the glass's.", "atoms_in_the_cell": {"B": 19, "H": 5, "Si": 81}, "structure": {"method": "A learned potential's quench, last relaxed in r²SCAN+rVV10 by our DFT code.", "cubic_cell_side_angstrom": 11.923, "positions_angstrom": {"B": [[1.55, 4.09, 4.57], [3.26, 0.02, 0.07], [8.18, 8.71, 10.52], [3.55, 10.14, 2.38], [6.48, 1.74, 11.75], [3.66, 4.1, 9.57], [1.0, 3.49, 1.51], [3.17, 2.97, 10.71], [3.43, 7.07, 6.5], [1.64, 0.17, 11.91], [7.21, 1.98, 1.37], [7.48, 7.1, 5.16], [8.76, 6.08, 9.18], [9.21, 7.29, 10.38], [8.03, 7.66, 9.15], [4.63, 9.27, 1.55], [10.31, 11.01, 0.05], [0.52, 3.7, 3.28], [11.91, 4.45, 0.41]], "H": [[7.53, 8.14, 5.76], [9.52, 5.92, 8.26], [3.65, 4.93, 0.66], [2.07, 11.05, 6.2], [3.88, 11.0, 11.58]], "Si": [[9.14, 2.38, 1.67], [11.23, 0.96, 4.6], [6.69, 11.71, 11.17], [7.2, 2.0, 8.2], [4.98, 1.63, 7.49], [2.51, 10.45, 7.52], [4.22, 0.14, 2.27], [4.47, 1.69, 0.08], [6.61, 7.59, 3.45], [0.67, 8.45, 11.72], [9.94, 4.23, 0.5], [6.62, 5.7, 6.34], [5.85, 6.07, 0.14], [0.4, 10.26, 8.84], [9.81, 11.14, 3.96], [6.98, 3.0, 10.29], [0.18, 1.62, 6.69], [0.3, 10.69, 11.26], [3.02, 7.89, 4.76], [10.59, 1.64, 10.07], [1.07, 0.38, 3.24], [6.6, 0.34, 2.32], [11.78, 7.03, 5.0], [0.98, 9.14, 4.97], [3.38, 4.74, 4.04], [6.81, 6.06, 8.64], [8.82, 4.42, 10.37], [10.54, 2.92, 3.55], [9.32, 6.32, 5.0], [6.74, 2.17, 4.72], [4.78, 9.13, 3.8], [8.36, 8.96, 7.69], [3.73, 3.59, 7.57], [5.91, 10.66, 5.21], [10.18, 7.87, 6.64], [6.73, 5.53, 2.3], [8.94, 0.46, 8.91], [3.69, 0.16, 8.7], [2.78, 6.56, 2.76], [5.48, 4.76, 10.08], [5.43, 10.78, 9.43], [2.89, 3.63, 0.71], [0.77, 5.15, 6.11], [11.12, 3.73, 7.03], [10.77, 3.79, 9.29], [2.1, 2.73, 5.98], [7.65, 0.01, 4.38], [0.3, 5.1, 10.52], [8.78, 10.66, 10.74], [4.9, 0.81, 5.32], [10.08, 10.69, 7.82], [7.96, 8.94, 1.99], [10.9, 6.64, 2.87], [8.07, 7.43, 0.23], [0.79, 5.41, 2.06], [10.02, 10.08, 1.83], [10.48, 1.02, 0.4], [4.36, 5.33, 6.09], [10.78, 9.92, 5.68], [4.12, 8.62, 7.5], [0.41, 0.74, 8.88], [2.75, 7.58, 11.11], [11.85, 8.64, 1.99], [4.12, 7.42, 1.03], [9.55, 4.02, 5.37], [1.87, 6.55, 7.62], [4.07, 2.96, 2.65], [6.33, 7.86, 10.35], [2.37, 1.21, 10.29], [6.18, 9.86, 7.35], [0.68, 1.48, 1.2], [6.37, 3.22, 2.68], [1.61, 10.05, 2.89], [11.19, 7.23, 10.35], [7.54, 3.5, 6.4], [3.03, 1.4, 4.06], [2.4, 5.67, 9.72], [0.01, 7.91, 8.24], [8.98, 5.89, 1.75], [6.32, 10.28, 1.1], [4.26, 8.77, 9.81]]}}, "density": {"method": "It's an input.", "g_per_cm3": 2.43}, "pressure": {"method": "The static pressure at that density, in r²SCAN+rVV10 by our DFT code.", "known_error": "It was within 1.5 GPa of VASP's in 19 films. It depends on the quench, and isn't a prediction of a deposited film's stress.", "gpa": 2.5}, "thermal_conductivity": {"method": "Calculated by the harmonic theory of Allen and Feldman, in r²SCAN+rVV10 without spin, by our plane-wave PAW DFT code. That relaxed the cell's atoms again at its volume, to 0.003 eV/Å, and found its force constants by perturbation theory, at 500 eV and the k-point (¼, ¼, ¼). They were interpolated to 4×4×4 wavevectors. The long-ranged forces of the Born charges are left out in this cell, where the filled and empty levels at that k-point, which may be a defect's, lie within 0.5 eV, and the levels there are smeared by 0.05 eV. A mode's diffusivity sums its couplings to the others by the heat flux, and we gave that sum's delta function a Gaussian's standard deviation of 1.1 meV, which is four spacings of the lower half of the modes. The modes have Bose–Einstein statistics, and the structure is frozen at every temperature. Anharmonicity, the long free paths of sound waves, any electrons' heat and a film's interfaces are left out.", "known_error": "It failed its check, and can read far too low. For 17 films of silicon nitride, silicon and carbon at room temperature, it gave a median 0.7 of the measured value, and 0.4 to 1.0 for eight in ten. It told them apart no better than one constant does. Hydrogenated silicon came out at a third of the measured value, and a bulk diamond-like carbon at under a tenth. Three carbon films read 0.8 to 1.5 at room temperature, and 0.4 to 0.9 at 100 K.", "cautions": ["Some of these results are doubtful; see the notes after them."], "at_300_k_w_per_m_k": 0.752, "along_x_y_and_z_at_300_k_w_per_m_k": [0.784, 0.705, 0.767], "by_temperature_w_per_m_k": {"100 K": 0.45, "150 K": 0.592, "200 K": 0.673, "250 K": 0.721, "300 K": 0.752, "400 K": 0.786, "500 K": 0.803, "600 K": 0.812}, "notes_on_the_results": {"cautions": ["In this cell, halving or doubling the Gaussian changes the value at 100 K by 14%."]}}, "run_times": ["r²SCAN+rVV10 relaxation, perturbation theory and Allen–Feldman sums in our DFT code (105 atoms): 687 s on 16 vCPUs (AMD EPYC)."]}